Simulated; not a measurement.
{"formula": "C7H5KOS", "space_group": "C2/c", "property": "spin–orbit splittings at the band edges", "method": {"name": "r²SCAN with spin–orbit coupling", "program": "dft", "known_error": "In our tests on 11 semiconductors with no atom heavier than tellurium, r²SCAN's split-off energies were typically 5% under the measured ones (in Carrier and Wei, arXiv:cond-mat/0403409), while its gaps are usually too narrow, and its spin splittings have had only one test against measurement (Sakano et al., arXiv:1205.3005)."}, "notes": ["The bands, and so the gap, were made self-consistent with spin–orbit coupling, with no atom moved.", "The crystal has an inversion, which with time reversal keeps every level twofold, so no band's spins are split.", "Coordinates of k are in the reciprocal axes of the conventional cell.", "The remaining notes are on the crystal's structure and ground state.", "The gap in r²SCAN+rVV10 is typically 20 to 30% too narrow, by our tests."], "structure": {"cell": {"a": 30.821, "b": 4.013, "c": 11.699, "beta": 98.32}, "sites": [["K", "8f", 0.0409, 0.1399, 0.1361], ["H", "8f", 0.1144, 0.4316, 0.7409], ["H", "8f", 0.1514, 0.0906, 0.5675], ["H", "8f", 0.1844, 0.4027, 0.1803], ["H", "8f", 0.2228, 0.0669, 1.0094], ["H", "8f", 0.2395, 0.087, 0.3149], ["C", "8f", 0.0861, 0.4291, 0.4501], ["C", "8f", 0.1281, 0.3371, 0.4079], ["C", "8f", 0.1377, 0.4236, 0.2989], ["C", "8f", 0.1592, 0.1586, 0.4831], ["C", "8f", 0.1775, 0.3322, 0.2654], ["C", "8f", 0.199, 0.0702, 0.45], ["C", "8f", 0.2083, 0.1563, 0.3409], ["O", "8f", 0.0819, 0.3536, 0.551], ["S", "8f", 0.0451, 0.3681, 0.8594]], "relaxed_in": "r²SCAN+rVV10", "starting_structure": "a measured one from the Crystallography Open Database"}, "values": {"r²SCAN_gap_without_the_coupling_eV": 2.62, "r²SCAN_gap_with_the_coupling_eV": 2.62, "valence_top_at": "zone-boundary point k = (0.5, 0.5, 0)", "conduction_bottom_at": "zone-boundary point k = (1, 0, 0)", "valence_spin_splitting_meV": 0, "valence_spin_splitting_coefficient_α_eV_Å": 0, "conduction_spin_splitting_meV": 0, "conduction_spin_splitting_coefficient_α_eV_Å": 0}, "ground_state": {"method": "r²SCAN+rVV10", "program": "dft", "energy_above_hull_meV_per_atom": 159, "magnetic_order": "none"}, "notes_on_the_results": {"notes": ["Without the coupling, neither edge is a threefold level that lies clear of the other bands, so no split-off energy is given.", "The remaining notes are on the crystal's structure and ground state.", "Its volume ends 5% smaller than in the measured structure from which it began. The calculation leaves out thermal and zero-point expansion."]}, "run_times": {"this_property": ["r²SCAN single point, 2 runs (60 atoms): 10 s (20 k-points) and 17 s (60 k-points) on 16 vCPUs (AMD EPYC).", "r²SCAN single point with band energies, 2 runs (60 atoms, 20 k-points): 14 s (bands at 13 k-points) and 17 s (bands at 29 k-points) on 16 vCPUs (AMD EPYC).", "r²SCAN+SOC single point with band energies (60 atoms, 20 k-points, with a search for the band edges over many further k-points): 59 s on 16 vCPUs (AMD EPYC).", "Together these used 31 vCPU-minutes."]}}